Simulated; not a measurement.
{"formula": "CaCu3Ir4O12", "space_group": "Im-3", "property": "plasma frequency and Fermi velocity", "method": {"name": "r²SCAN", "program": "The DFT code and BoltzTraP2 26.3.1", "known_error": "In our tests on 28 metals, its plasma frequencies missed the measured ones by 13% in the median and were mostly too high, most of all in the magnets Fe and FeSn, at 1.7 and 2.6 times the measured."}, "notes": ["BoltzTraP2 interpolated the bands from 396 irreducible k-points. The sums over the Fermi surface are at 300 K, without spin–orbit coupling. The plasma frequency is Drude's, unscreened. All electrons are taken to have one mean free path λ, which isn't calculated. Correlations that make electrons heavier are left out.", "These are the figures of the magnetic order that is given, and can change much with that order.", "The remaining notes are on the crystal's structure and ground state.", "r²SCAN binds monovalent Cu in oxides too weakly against divalent Cu and the metal, by about 0.1 eV for each Cu atom in our test against measurement. So it makes Cu₂O unstable against CuO and Cu, though the real one is stable.", "Without a U, r²SCAN can turn an insulating oxide or halide with moments into a metal.", "The magnetic orders were compared without spin–orbit coupling, which is strong on Ir, and can change which is lowest.", "r²SCAN can give a metal moments that are too large, or that the real one lacks, and can choose the wrong order."], "caution": "The crystal's structure or ground state is in some doubt; see the notes after the results.", "structure": {"cell": {"a": 7.458}, "sites": [["Ca", "2a", 0, 0, 0], ["Cu", "6b", 0, 0.5, 0.5], ["Ir", "8c", 0.25, 0.25, 0.25], ["O", "24g", 0, 0.1701, 0.3072]], "relaxed_in": "r²SCAN", "starting_structure": "a calculated one from the Materials Project"}, "values": {"plasma_frequency_eV": 1.65, "rms_fermi_velocity_1e5_m_per_s": 1.78, "resistivity_times_mean_free_path_1e-16_ohm_m2": 35.5, "spin_polarisation_of_current_percent": -92}, "ground_state": {"method": "r²SCAN", "program": "dft", "energy_above_hull_meV_per_atom": 61, "magnetic_order": "ferrimagnetic", "kind_of_order_is_decided_in_this_method": false}, "notes_on_the_results": {"notes": ["The mean plasma frequency is 0.34 eV for the majority spin and 1.62 eV for the minority spin, which add in squares. In these sums the two spins have 0.03 and 0.31 states per eV and atom, with root-mean-square velocities of 1.14 and 1.84 × 10⁵ m/s. With one relaxation time, the current's spin polarisation is 92%, in favour of the minority spin.", "The remaining notes are on the crystal's structure and ground state.", "The magnetic order is undecided, since the lowest states are too close to rank with confidence.", "Spin–orbit coupling takes the ground state's density of states at the Fermi level from 0.34 to 0.48 per eV per atom."]}, "run_times": {"this_property": ["r²SCAN single point with band energies, 7 runs (20 atoms, 8×8×8 k-mesh, spin-polarised): from 18 s (bands at 24 k-points) to 56 s (bands at 320 k-points) on 16 vCPUs (AMD EPYC), summing to 4.2 min.", "BoltzTraP2, band interpolation and Boltzmann transport, 4 runs (20 atoms, 15 bands): from 5 s (148 irreducible k-points) to 8 s (396 irreducible k-points) on 4 vCPUs (AMD EPYC), summing to 25 s.", "Together these used 68 vCPU-minutes."]}}